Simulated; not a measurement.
{"formula": "KTlSr2Cl6", "space_group": "R3", "property": "electric field gradients and quadrupole couplings", "method": {"name": "r²SCAN+rVV10", "program": "dft", "known_error": "In our tests on 74 crystals, 83 quadrupole couplings of various elements lay typically 10% from the measured ones, and within 25% four times in five, though small ones can be far off."}, "notes": ["The gradients are for atoms at rest. Vzz is the tensor's principal value of largest size. A coupling is the size of eQVzz/h, for the isotope's tabulated quadrupole moment Q (Stone, IAEA, INDC(NDS)-0833, 2021). A site's number counts its element's sites in the structure's order.", "Spin–orbit coupling is left out, which can move the gradients at and beside Tl. In our tests it moved some heavy elements' by next to nothing, and Bi's in Bi₂Se₃ by over half.", "We haven't compared a gradient at Tl with measurement, so the known error doesn't cover it.", "The remaining notes are on the crystal's structure and ground state.", "Without spin–orbit coupling, the gap in r²SCAN+rVV10 of a halide of Tl or Pb is typically about 10% too narrow.", "With spin–orbit coupling a gap in r²SCAN+rVV10 is usually too narrow, so it needn't be nearer the real one than the gap without."], "caution": "Some of these results are doubtful; see the notes after them.", "structure": {"cell": {"a": 7.703, "c": 19.066}, "sites": [["K", "3a", 0, 0, 0], ["Tl", "3a", 0, 0, 0.4962], ["Sr", "3a", 0, 0, 0.2183], ["Sr", "3a", 0, 0, 0.7162], ["Cl", "9b", 0.0639, 0.3567, 0.2874], ["Cl", "9b", 0.0754, 0.7207, 0.7886]], "relaxed_in": "r²SCAN+rVV10", "starting_structure": "a calculated one from the Alexandria database"}, "values": {"sites": {"K": {"Vzz_1e21_V_per_m2": 0.88, "asymmetry": 0.0, "isotope": "39K", "quadrupole_coupling_size_MHz": 1.29, "highest_NQR_line_MHz": 0.643}, "Tl": {"Vzz_1e21_V_per_m2": 4.4, "asymmetry": 0.0}, "Sr1": {"Vzz_1e21_V_per_m2": 1.67, "asymmetry": 0.0, "isotope": "87Sr", "quadrupole_coupling_size_MHz": 12.3, "highest_NQR_line_MHz": 2.05}, "Sr2": {"Vzz_1e21_V_per_m2": 1.22, "asymmetry": 0.0, "isotope": "87Sr", "quadrupole_coupling_size_MHz": 9.01, "highest_NQR_line_MHz": 1.5}, "Cl1": {"Vzz_1e21_V_per_m2": 1.73, "asymmetry": 0.8, "Vzz_axis": "at 24° to its shortest bond (to Sr)", "isotope": "35Cl", "quadrupole_coupling_size_MHz": 3.42, "highest_NQR_line_MHz": 1.88}, "Cl2": {"Vzz_1e21_V_per_m2": 1.81, "asymmetry": 0.9, "Vzz_axis": "at 14° to its shortest bond (to Sr)", "isotope": "35Cl", "quadrupole_coupling_size_MHz": 3.57, "highest_NQR_line_MHz": 2.01}}}, "ground_state": {"method": "r²SCAN+rVV10", "program": "dft", "energy_above_hull_meV_per_atom": 63, "magnetic_order": "none"}, "notes_on_the_results": {"notes": ["By Löwdin's projections, Cl1's p orbital along the axis of Vzz holds 1.83 electrons, and the two across it 1.86 each on average; Cl2's p orbital along the axis of Vzz holds 1.82 electrons, and the two across it 1.86 each on average. These counts move charge from anions to cations, so they compare only between sites with like neighbours, and to about 0.03 electron. In our tests an imbalance of under 0.2 electron followed the gradient poorly.", "Where the asymmetry is near 1, Vzz's sign and axis say little."]}, "run_times": {"this_property": ["r²SCAN+rVV10 single point with electric field gradients (10 atoms, 5×5×5 k-mesh): 34 s on 4 vCPUs (AMD EPYC).", "r²SCAN+rVV10 single point (10 atoms, 5×5×5 k-mesh): 24 s on 4 vCPUs (Intel Xeon).", "Together these used 3.9 vCPU-minutes."]}}